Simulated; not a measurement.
{"formula": "BaLa2In2O7", "space_group": "P4_2/mnm", "property": "point defect", "of": {"defect": "Ba vacancy"}, "method": {"name": "r²SCAN supercell at one k-point, searched from several starting structures in PBEsol, corrected for its size, and set against HSE06's band edges", "program": "VASP 6.6.1, with our DFT code for the band edges and the permittivity, and pydefect 0.10.1 for the correction", "known_error": "This sort of defect wasn't checked systematically, but donors' levels deeper than 0.1 eV were 0.4 eV from measured ones on average, and anion vacancies' 0.6 eV, and localised holes were up to 0.8 eV too deep; formation energies were 0.5 eV off for Schottky and Frenkel pairs, nearly all in halides, and a like calculation of neutral oxygen vacancies was 0.8 eV off."}, "notes": ["The remaining notes are on the crystal's structure and ground state.", "The gap in r²SCAN is typically 20 to 30% too narrow, by our tests."], "caution": "Some of these results are doubtful; see the notes after them.", "structure": {"cell": {"a": 5.942, "c": 20.798}, "sites": [["Ba", "4f", 0.2421, 0.2421, 0], ["La", "8j", 0.2257, 0.2257, 0.1846], ["In", "8j", 0.2424, 0.2424, 0.3989], ["O", "4e", 0, 0, 0.0914], ["O", "4e", 0, 0, 0.3679], ["O", "4g", 0.2969, 0.7031, 0], ["O", "8h", 0, 0.5, 0.1131], ["O", "8j", 0.3136, 0.3136, 0.29]], "relaxed_in": "r²SCAN", "starting_structure": "a measured one from the Crystallography Open Database"}, "values": {"host_band_gap_eV": 4.08, "stable_charges": null, "transition_levels": [{"charges": "0/-1", "above_valence_band_eV": null, "below_conduction_band_eV": null}, {"charges": "-1/-2", "above_valence_band_eV": 0.82, "below_conduction_band_eV": 3.26, "kind": "hole localised at the defect"}], "formation_energy_with_fermi_level_at_valence_band_top_eV": {"+1": 3.57, "0": null, "-1": 4.32, "-2": 5.14}, "formation_energy_with_fermi_level_in_mid_gap_eV": 1.06, "growth_for_these_energies": {"favours_the_defect": "most", "chemical_potentials_from_elements_at_0_K_eV": {"Ba": -4.72}, "in_equilibrium_with": ["O₂ gas at 1000 K and 1 bar", "solid LaInO₃ from the Materials Project"]}, "opposite_growth": {"chemical_potentials_from_elements_at_0_K_eV": {"Ba": -2.45}, "in_equilibrium_with": ["solid BaLaInO₄ (structure by analogy)", "solid La₂O₃ from the Materials Project", "solid BaIn₄ from the Materials Project"], "adds_to_formation_energy_eV": 2.27}, "unpaired_electrons": {"-1": 1, "-2": 0}, "capture_of_a_carrier": {"charge_before": -1, "captures": "electron", "zero_phonon_line_eV": 3.26, "relaxation_energy_eV": 1.09, "mean_phonon_energy_meV": 44, "huang_rhys_factor": 24.7, "classical_barrier_to_nonradiative_capture_eV": 1.07, "emission_peak_if_radiative_eV": 2.17, "emission_width_at_300_K_eV": 0.62}}, "ground_state": {"method": "r²SCAN", "program": "our DFT code", "energy_above_hull_meV_per_atom": 0, "magnetic_order": "none"}, "notes_on_the_results": {"notes": ["Charges from +2 to −2 were calculated, in a supercell of 96 atoms whose images lie 8.4 Å apart. There, at one mean-value k-point, away from Γ, VASP relaxed 36 defect structures with PBEsol, and then, with r²SCAN, the best at each charge that the defect held. A relaxation stops, often at its first step in the second functional, once it is predicted to gain under 4 meV more in the first or 8 meV in the second, and that gain is counted. One that runs out of steps may have up to 50 meV left. The size correction (after Kumagai and Oba) uses a static permittivity of 22.", "Aligned by the mean electrostatic potential, HSE06's valence-band top lies 0.65 eV below r²SCAN's, and its conduction-band bottom 0.17 eV above r²SCAN's, whose gap is 3.27 eV with the supercell's settings. Unless it is said below, a deep level stays put while those edges move, so its depth changes by that edge's shift.", "The level (0/−1) isn't given: a further hole may well be held like the one before it, but this method can't show how deeply. At the level (−1/−2) the hole is localised on a single O (one with 3 Ba and 2 In neighbours). Its energy is taken from the orbital that it empties, in the distorted cell with that orbital filled, since r²SCAN would spread it out, and moves with the valence-band top from r²SCAN to HSE06.", "At a charge of −2, its 10 nearest O (at first 2.76 to 3.22 Å away) move by 0.1 to 0.3 Å outwards. At a charge of +1, with one unpaired electron and 95% of the atoms' spin on two O, one O atom nearby moves 1.1 Å towards the site, and then has 1 O at 1.35 Å, while one other O atom moves 1.1 Å towards the site. At a charge of −1 the defect has the localised hole. 86% of its orbital is on one O. The O's 2 bonds to In, of 2.09 Å, lengthen by 0.13 Å, and its 3 bonds to Ba, of 2.73 to 3.32 Å, change by between −0.11 and +0.29 Å. The O moves 0.32 Å relative to those neighbours.", "At a charge of −1 the defect can capture an electron from the conduction-band bottom, which frees 3.26 eV. The atoms then move, by 3.4 amu^½ Å in mass-weighted distance, and give 1.09 eV to phonons, so the emission peaks at 2.17 eV. Of that relaxation, 0.20 eV is the correction for the cell's size, mostly for the ions' polarisation beyond it. The motion and its forces are only those within the cell. By the forces that set off that motion, the phonons' mean energy is 44 meV, and so the Huang–Rhys factor is 25. That makes the band 0.52 eV wide at half its height in the cold, and 0.62 eV at 300 K. The two states' parabolas cross 1.1 eV up, which is the classical barrier to capture without light. Any error in HSE06's gap passes into these energies. Stiff modes rule the phonons' mean energy, so the Huang–Rhys factor is a lower bound. In our tests in GaN, this method's emission peaks were 0.15 to 0.9 eV too low.", "At a charge of +2 at least one starting structure didn't settle, or rearranged the whole cell, and is left out. At a charge of 0 or above, the vacancy's holes can bond the anions around it in many ways. So further starting structures brought those anions together, or moved one towards the empty site. The most promising new structures, if any, were also relaxed in r²SCAN, and count where it finds them clearly lower. A still lower one isn't ruled out.", "These further numbers aren't settled. By r²SCAN's own states, at +2, +1, 0, −1 and −2, without the trapped one, (+1/−2) lies 0.53 eV above the valence-band top, and the metastable (0/−1) lies 0.92 eV above the valence-band top. A carrier in a wide orbital is counted from its band edge there, and moves with it from r²SCAN to HSE06. The energy of so spread a hole depends on the cell. At its one k-point, the perfect crystal's highest filled level lies 0.27 eV below the valence-band top.", "With the Fermi level at the valence-band top, La on Ba's site and a distant vacancy of La together cost 0.6 eV less, so there this vacancy may turn into such a pair. By this method a hole also traps itself in the perfect crystal, by 0.32 eV, so no more than the rest of its depth binds it to the defect. Whether a charge more positive than 0 is stable isn't known, since that turns on an energy that this method can't give.", "These numbers aren't settled, and are only for information. The charges that came out stable are +1, −1 and −2. With the Fermi level at the valence-band top, the formation energy came out at 4.81 eV at a charge of +2 and 4.29 eV or less at 0. A bound isn't a run's energy, but that of the next charge with a weakly bound carrier added. Counted from the valence-band top, the runs put the level (+1/−1) at 0.38 eV.", "O₂ is taken as no richer than at 1000 K and 1 bar, and all else is at 0 K. With the Fermi level less than 1.51 eV below the conduction-band bottom its energy is below zero, so it would form until it had pushed the Fermi level back.", "Only the nearest neighbours are listed, so longer bonds may be left out. HSE06 often makes so wide a gap too narrow, by a few tenths of an eV or, in the widest, by over 2 eV, so levels may lie further from one edge or both than is given, and one just inside the true gap may be missed. The edges' error also passes into the formation energies of charged states, and of those with a shallow or localised carrier."]}, "run_times": {"this_property": ["Our DFT code, r²SCAN single point (48 atoms, 16 k-points): 24 s on 4 vCPUs (AMD EPYC).", "Our DFT code, HSE06 single point with band energies (48 atoms, 16 k-points, bands at 1 k-point): 5.1 min on 32 vCPUs (AMD EPYC).", "Our DFT code, r²SCAN single point with band energies (48 atoms, 36 k-points, bands at 4 k-points): 16 s on 16 vCPUs (AMD EPYC).", "Our DFT code, r²SCAN DFPT Γ-point phonons, permittivity and Born charges with their ground state (48 atoms, 16 k-points, further k-points of its own for the field's response): 3.8 min on 16 vCPUs (AMD EPYC).", "pydefect, finite-size charge corrections, 35 runs: 2 to 10 s each on 4 vCPUs, summing to 1.9 min.", "Its runs, timed or not, include those on the perfect crystal, and any on an element, but not those behind its hull of competing phases."]}}